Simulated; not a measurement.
{"formula": "Fe3Ge", "space_group": "I4/mmm", "property": "Bader charges", "method": {"name": "r²SCAN, with Bader's analysis of the density", "program": "our DFT code", "known_error": "In our tests on over 100 crystals, our DFT code's and VASP's mean charges of an element differed by 0.01 e in the median, and by about 0.3 e at most, in perchlorates, where our DFT code's match a calculation with all the electrons."}, "notes": ["A Bader charge is not an oxidation state: in a salt it's usually smaller, and in an alloy it also counts how the atoms share the space.", "Our own script averages the atoms' charges, and gives any maximum of the density on a bond between two like atoms of a non-metal or metalloid to those atoms.", "Electrons between the atoms, as in an electride, count as an atom's unless the density has a maximum there.", "The remaining notes are on the crystal's structure and ground state.", "r²SCAN puts the magnetic metals Cr, Fe and Co too low in energy beside many of their compounds, so one that has been made can seem unstable, most of all where that element is among its competing phases.", "r²SCAN can give a metal moments that are too large, or that the real one lacks, and can choose the wrong order."], "values": {"mean_charges_e": {"Fe": 0.14, "Ge": -0.42}, "mean_basin_volumes_Å3": {"Fe": 11.3, "Ge": 14.8}}, "structure": {"cell": {"a": 3.79, "c": 6.791}, "sites": [["Fe", "2a", 0, 0, 0], ["Fe", "4d", 0, 0.5, 0.25], ["Ge", "2b", 0, 0, 0.5]], "relaxed_in": "r²SCAN", "starting_structure": "a calculated one from the Open Quantum Materials Database"}, "ground_state": {"method": "r²SCAN", "program": "our DFT code", "energy_above_hull_meV_per_atom": 48, "magnetic_order": "ferromagnetic"}, "notes_on_the_results": {"notes": ["The remaining notes are on the crystal's structure and ground state.", "The crystal lies 48 meV per atom above another structure of this formula, one from the Materials Project in space group Pm-3m."]}, "run_times": {"this_property": ["Our DFT code, r²SCAN single point with Bader charges (4 atoms, 4,500 k-points, spin-polarised): 1.8 min on 4 vCPUs (AMD EPYC)."]}}